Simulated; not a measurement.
{"formula": "Sr2Mg2Ni15", "space_group": "R-3m", "property": "Bader charges", "method": {"name": "r²SCAN, with Bader's analysis of the density", "program": "our DFT code", "known_error": "In our tests on over 100 crystals, our DFT code's and VASP's mean charges of an element differed by 0.01 e in the median, and by about 0.3 e at most, in perchlorates, where our DFT code's match a calculation with all the electrons."}, "notes": ["Sites are numbered by element in the order of the structure's list, and are given only where an element's atoms differ by 0.05 e or more.", "A Bader charge is not an oxidation state: in a salt it's usually smaller, and in an alloy it also counts how the atoms share the space.", "Our own script averages the atoms' charges, and gives any maximum of the density on a bond between two like atoms of a non-metal or metalloid to those atoms.", "Electrons between the atoms, as in an electride, count as an atom's unless the density has a maximum there.", "The remaining notes are on the crystal's structure and ground state.", "r²SCAN can give a metal moments that are too large, or that the real one lacks, and can choose the wrong order."], "values": {"mean_charges_e": {"Sr": 1.29, "Mg": 1.56, "Ni": -0.38}, "charges_of_unlike_sites_e": {"Ni1": -0.48, "Ni2": -0.33, "Ni3": -0.38}, "mean_basin_volumes_Å3": {"Sr": 16.1, "Mg": 5.3, "Ni": 14.1}}, "structure": {"cell": {"a": 8.486, "c": 12.206}, "sites": [["Sr", "6c", 0, 0, 0.3522], ["Mg", "6c", 0, 0, 0.1046], ["Ni", "9d", 0.5, 0, 0.5], ["Ni", "18f", 0.2911, 0, 0], ["Ni", "18h", 0.1644, 0.8356, 0.1766]], "relaxed_in": "r²SCAN", "starting_structure": "a calculated one from the Alexandria database"}, "ground_state": {"method": "r²SCAN", "program": "our DFT code", "energy_above_hull_meV_per_atom": 56, "magnetic_order": "ferromagnetic"}, "run_times": {"this_property": ["Our DFT code, r²SCAN single point with Bader charges (19 atoms, 400 k-points, spin-polarised): 1.9 min on 16 vCPUs (Intel Xeon)."]}}